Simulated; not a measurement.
{"formula": "Sr2H2S", "space_group": "P-3m1", "property": "spin–orbit splittings at the band edges", "method": {"name": "r²SCAN with spin–orbit coupling", "program": "dft", "known_error": "In our tests on 11 semiconductors with no atom heavier than tellurium, r²SCAN's split-off energies were typically 5% under the measured ones (in Carrier and Wei, arXiv:cond-mat/0403409), while its gaps are usually too narrow, and its spin splittings have had only one test against measurement (Sakano et al., arXiv:1205.3005)."}, "notes": ["The bands, and so the gap, were made self-consistent with spin–orbit coupling, with no atom moved.", "The crystal has an inversion, which with time reversal keeps every level twofold, so no band's spins are split.", "The remaining notes are on the crystal's structure and ground state.", "The gap in r²SCAN is typically 20 to 30% too narrow, by our tests."], "structure": {"cell": {"a": 4.214, "c": 6.885}, "sites": [["Sr", "2d", "1/3", "2/3", 0.2537], ["H", "2d", "1/3", "2/3", 0.6193], ["S", "1a", 0, 0, 0]], "relaxed_in": "r²SCAN", "starting_structure": "a calculated one, made by putting other elements into a structure from the Materials Project or the Crystallography Open Database and relaxing it with the learned potential PET-OMat"}, "values": {"r²SCAN_gap_without_the_coupling_eV": 2.27, "r²SCAN_gap_with_the_coupling_eV": 2.27, "valence_top_at": "Γ", "conduction_bottom_at": "M", "valence_spin_splitting_meV": 0, "valence_spin_splitting_coefficient_α_eV_Å": 0, "conduction_spin_splitting_meV": 0, "conduction_spin_splitting_coefficient_α_eV_Å": 0}, "ground_state": {"method": "r²SCAN", "program": "dft", "energy_above_hull_meV_per_atom": 24, "magnetic_order": "none"}, "notes_on_the_results": {"notes": ["Without the coupling, neither edge is a threefold level that lies clear of the other bands, so no split-off energy is given."]}, "run_times": {"this_property": ["r²SCAN+SOC single point with band energies (5 atoms, 144 k-points, with a search for the band edges over many further k-points): 6 s on 16 vCPUs (Intel Xeon)."]}}